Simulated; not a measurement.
{"formula": "NiP2O7", "space_group": "R-3", "property": "electric field gradients and quadrupole couplings", "method": {"name": "r²SCAN+U (U = 2.4 eV on Ni)", "program": "our DFT code", "known_error": "In our tests on 74 crystals, none a known magnet or with a U, 83 quadrupole couplings lay typically 10% from the measured ones, but small ones can be far off, and in four salts with nearly degenerate d orbitals Fe's Mössbauer splittings were mostly 1.6 to 3 times too large."}, "notes": ["The gradients are for atoms at rest. Vzz is the tensor's principal value of largest size. A coupling is the size of eQVzz/h, for the isotope's tabulated quadrupole moment Q (Stone, IAEA, INDC(NDS)-0833, 2021). A site's number counts its element's sites in the structure's order.", "The gradient at Ni is less sure than the known error says. In our repeats of gradients over 0.3 × 10²¹ V/m² that passed our other checks, our DFT code's and VASP's sizes differed by over a quarter at 17 of 48 sites of Ni and 12 of 44 of Ir, against 4% of all others.", "The remaining notes are on the crystal's structure and ground state.", "In a compound of low-spin Fe, Co or Ni without moments, the gap in r²SCAN+U can be too wide as well as too narrow."], "caution": "The crystal's structure or ground state is in some doubt; see the notes after the results.", "values": {"sites": {"Ni": {"Vzz_1e21_V_per_m2": -0.95, "asymmetry": 0.0, "isotope": "61Ni", "quadrupole_coupling_size_MHz": 3.72, "highest_NQR_line_MHz": 1.86}, "P": {"Vzz_1e21_V_per_m2": 5.06, "asymmetry": 0.0}, "O1": {"Vzz_1e21_V_per_m2": 15.6, "asymmetry": 0.0, "Vzz_axis": "along c (towards a neighbouring P)", "isotope": "17O", "quadrupole_coupling_size_MHz": 9.65, "highest_NQR_line_MHz": 2.89}, "O2": {"Vzz_1e21_V_per_m2": 12.9, "asymmetry": 0.72, "Vzz_axis": "at 31° to its shortest bond (to P)", "isotope": "17O", "quadrupole_coupling_size_MHz": 7.96, "highest_NQR_line_MHz": 2.2}}}, "structure": {"cell": {"a": 4.679, "c": 18.351}, "sites": [["Ni", "3a", 0, 0, 0], ["P", "6c", 0, 0, 0.4143], ["O", "3b", 0, 0, 0.5], ["O", "18f", 0.0024, 0.3693, 0.2733]], "relaxed_in": "r²SCAN+U (U = 2.4 eV on Ni)", "starting_structure": "a calculated one from the Alexandria database"}, "ground_state": {"method": "r²SCAN+U", "program": "our DFT code", "energy_above_hull_meV_per_atom": 189, "magnetic_order": "none", "kind_of_order_is_decided_in_this_method": false}, "notes_on_the_results": {"notes": ["By Löwdin's projections, O1's p orbital along the axis of Vzz holds 1.49 electrons, and the two across it 1.82 each on average; O2's p orbital along the axis of Vzz holds 1.48 electrons, and the two across it 1.76 each on average. These counts move charge from anions to cations, so they compare only between sites with like neighbours, and to about 0.03 electron. In our tests such counts followed large changes of a gradient, but not always those of about 10%.", "The remaining notes are on the crystal's structure and ground state.", "The crystal's relaxation began in space group P-1 with 20 atoms in the primitive cell, and ended within 0.03 Å of the higher symmetry of space group R-3.", "A rougher run with a net moment of 2 μB held in the primitive cell lay 143 meV per atom lower, so a state with moments probably lies lower."]}, "run_times": {"this_property": ["Our DFT code, r²SCAN+U single point with electric field gradients (20 atoms, 160 k-points): 14 s on 16 vCPUs (AMD EPYC).", "Our DFT code, r²SCAN+U single point (20 atoms, 160 k-points): 22 s on 16 vCPUs (AMD EPYC).", "Together these used 9.6 vCPU-minutes."]}}